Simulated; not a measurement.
{"formula": "C24H26N4O4", "space_group": "P-1", "property": "electric field gradients and quadrupole couplings", "method": {"name": "r²SCAN+rVV10", "program": "dft", "known_error": "In our tests on 74 crystals, 83 quadrupole couplings of various elements lay typically 10% from the measured ones, and within 25% four times in five, though small ones can be far off."}, "notes": ["The gradients are for atoms at rest. Vzz is the tensor's principal value of largest size. A coupling is the size of eQVzz/h, for the isotope's tabulated quadrupole moment Q (Stone, IAEA, INDC(NDS)-0833, 2021). A site's number counts its element's sites in the structure's order.", "Our tests had no ²H, and no ¹⁴N in a molecule. Where water or a CH₃, NH₃ or NH₄ group turns, a measured coupling is an average, and can be far smaller.", "The remaining notes are on the crystal's structure and ground state.", "In a crystal of molecules, the gap in r²SCAN+rVV10 was typically 35 to 45% narrower than by G₀W₀ in our tests."], "caution": "Some of these results are doubtful; see the notes after them.", "values": {"sites": {"C1": {"Vzz_1e21_V_per_m2": -1.6, "asymmetry": 0.56}, "C2": {"Vzz_1e21_V_per_m2": -0.57, "asymmetry": 0.69}, "C3": {"Vzz_1e21_V_per_m2": 3.05, "asymmetry": 0.1}, "C4": {"Vzz_1e21_V_per_m2": 0.63, "asymmetry": 0.19}, "C5": {"Vzz_1e21_V_per_m2": 3.25, "asymmetry": 0.2}, "C6": {"Vzz_1e21_V_per_m2": -0.58, "asymmetry": 0.98}, "C7": {"Vzz_1e21_V_per_m2": -3.59, "asymmetry": 0.49}, "C8": {"Vzz_1e21_V_per_m2": 1.97, "asymmetry": 0.25}, "C9": {"Vzz_1e21_V_per_m2": 2.36, "asymmetry": 0.31}, "C10": {"Vzz_1e21_V_per_m2": 4.58, "asymmetry": 0.01}, "C11": {"Vzz_1e21_V_per_m2": -3.63, "asymmetry": 0.1}, "C12": {"Vzz_1e21_V_per_m2": 2.59, "asymmetry": 0.86}, "H1": {"Vzz_1e21_V_per_m2": 2.87, "asymmetry": 0.06, "isotope": "2H", "quadrupole_coupling_size_MHz": 0.198, "highest_NQR_line_MHz": 0.152}, "H2": {"Vzz_1e21_V_per_m2": 2.7, "asymmetry": 0.03, "isotope": "2H", "quadrupole_coupling_size_MHz": 0.186, "highest_NQR_line_MHz": 0.141}, "H3": {"Vzz_1e21_V_per_m2": 2.9, "asymmetry": 0.04, "isotope": "2H", "quadrupole_coupling_size_MHz": 0.2, "highest_NQR_line_MHz": 0.153}, "H4": {"Vzz_1e21_V_per_m2": 2.76, "asymmetry": 0.02, "isotope": "2H", "quadrupole_coupling_size_MHz": 0.191, "highest_NQR_line_MHz": 0.144}, "H5": {"Vzz_1e21_V_per_m2": 2.62, "asymmetry": 0.02, "isotope": "2H", "quadrupole_coupling_size_MHz": 0.181, "highest_NQR_line_MHz": 0.137}, "H6": {"Vzz_1e21_V_per_m2": 2.74, "asymmetry": 0.02, "isotope": "2H", "quadrupole_coupling_size_MHz": 0.189, "highest_NQR_line_MHz": 0.143}, "H7": {"Vzz_1e21_V_per_m2": 2.8, "asymmetry": 0.03, "isotope": "2H", "quadrupole_coupling_size_MHz": 0.194, "highest_NQR_line_MHz": 0.147}, "H8": {"Vzz_1e21_V_per_m2": 2.8, "asymmetry": 0.03, "isotope": "2H", "quadrupole_coupling_size_MHz": 0.194, "highest_NQR_line_MHz": 0.146}, "H9": {"Vzz_1e21_V_per_m2": 2.78, "asymmetry": 0.03, "isotope": "2H", "quadrupole_coupling_size_MHz": 0.192, "highest_NQR_line_MHz": 0.145}, "H10": {"Vzz_1e21_V_per_m2": 2.93, "asymmetry": 0.09, "isotope": "2H", "quadrupole_coupling_size_MHz": 0.203, "highest_NQR_line_MHz": 0.157}, "H11": {"Vzz_1e21_V_per_m2": 2.57, "asymmetry": 0.07, "isotope": "2H", "quadrupole_coupling_size_MHz": 0.177, "highest_NQR_line_MHz": 0.136}, "H12": {"Vzz_1e21_V_per_m2": 2.6, "asymmetry": 0.07, "isotope": "2H", "quadrupole_coupling_size_MHz": 0.18, "highest_NQR_line_MHz": 0.138}, "H13": {"Vzz_1e21_V_per_m2": 2.85, "asymmetry": 0.06, "isotope": "2H", "quadrupole_coupling_size_MHz": 0.197, "highest_NQR_line_MHz": 0.15}, "O1": {"Vzz_1e21_V_per_m2": 13.4, "asymmetry": 0.18, "isotope": "17O", "quadrupole_coupling_size_MHz": 8.32, "highest_NQR_line_MHz": 2.48}, "O2": {"Vzz_1e21_V_per_m2": 16.5, "asymmetry": 0.61, "isotope": "17O", "quadrupole_coupling_size_MHz": 10.2, "highest_NQR_line_MHz": 2.88}, "N1": {"Vzz_1e21_V_per_m2": -9.08, "asymmetry": 0.56, "Vzz_axis": "at 40° to its shortest bond (to C)", "isotope": "14N", "quadrupole_coupling_size_MHz": 4.49, "highest_NQR_line_MHz": 3.99}, "N2": {"Vzz_1e21_V_per_m2": -9.59, "asymmetry": 0.33, "Vzz_axis": "at 40° to its shortest bond (to C)", "isotope": "14N", "quadrupole_coupling_size_MHz": 4.74, "highest_NQR_line_MHz": 3.95}}}, "structure": {"cell": {"a": 8.012, "b": 7.888, "c": 9.003, "alpha": 108.22, "beta": 103.48, "gamma": 97.28}, "sites": [["C", "2i", 0.0288, 0.2235, 0.1309], ["C", "2i", 0.0707, 0.7732, 0.3855], ["C", "2i", 0.0991, 0.1326, 0.2331], ["C", "2i", 0.1271, 0.3024, 0.6837], ["C", "2i", 0.1428, 0.3509, 0.1008], ["C", "2i", 0.1623, 0.6733, 0.4895], ["C", "2i", 0.1579, 0.8136, 0.9425], ["C", "2i", 0.2784, 0.1683, 0.3057], ["C", "2i", 0.3214, 0.388, 0.1729], ["C", "2i", 0.3577, 0.75, 0.5518], ["C", "2i", 0.3907, 0.2975, 0.2768], ["C", "2i", 0.4258, 0.9398, 0.0004], ["H", "2i", 0.0127, 0.0325, 0.2557], ["H", "2i", 0.0977, 0.9186, 0.4609], ["H", "2i", 0.0917, 0.4217, 0.021], ["H", "2i", 0.1097, 0.6855, 0.5932], ["H", "2i", 0.1292, 0.765, 0.2854], ["H", "2i", 0.1374, 0.5275, 0.4184], ["H", "2i", 0.1567, 0.4444, 0.7663], ["H", "2i", 0.188, 0.3001, 0.5867], ["H", "2i", 0.1919, 0.2251, 0.7528], ["H", "2i", 0.3292, 0.0948, 0.383], ["H", "2i", 0.3875, 0.8976, 0.621], ["H", "2i", 0.4161, 0.7259, 0.4503], ["H", "2i", 0.4097, 0.4865, 0.15], ["O", "2i", 0.2641, 0.941, 0.9131], ["O", "2i", 0.4334, 0.6591, 0.6582], ["N", "2i", 0.2484, 0.7414, 0.0379], ["N", "2i", 0.4228, 0.8238, 0.076]], "relaxed_in": "r²SCAN+rVV10", "starting_structure": "a measured one from the Crystallography Open Database"}, "ground_state": {"method": "r²SCAN+rVV10", "program": "dft", "energy_above_hull_meV_per_atom": 222, "magnetic_order": "none"}, "notes_on_the_results": {"notes": ["By Löwdin's projections, N1's p orbital along the axis of Vzz holds 1.54 electrons, and the two across it 1.11 each on average; N2's p orbital along the axis of Vzz holds 1.55 electrons, and the two across it 1.09 each on average. These counts move charge from anions to cations, so they compare only between sites with like neighbours, and to about 0.03 electron. In our tests such counts followed large changes of a gradient, but not always those of about 10%.", "Where the asymmetry is near 1, Vzz's sign and axis say little.", "The remaining notes are on the crystal's structure and ground state.", "Its volume ends 7% smaller than in the measured structure from which it began. The calculation leaves out thermal and zero-point expansion."]}, "run_times": {"this_property": ["r²SCAN+rVV10 single point with electric field gradients (58 atoms, 80 k-points): 30 s on 16 vCPUs (AMD EPYC).", "r²SCAN+rVV10 single point (58 atoms, 80 k-points): 41 s on 16 vCPUs (AMD EPYC).", "Together these used 19 vCPU-minutes."]}}